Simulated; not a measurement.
{"formula": "LiFePO4", "space_group": "Pnma", "property": "relaxed structure and ground state", "method": {"name": "RPBE", "program": "dft", "in_general": "The crystal is relaxed with density functional theory in a plane-wave PAW code, using RPBE, a GGA functional, with spin. DFT starts from a learned potential's guess (PET-MAD or PET-OMat) where that lies near the starting structure, and from the starting structure too where the guess goes far. A few collinear magnetic orders are tried wherever a moment survives, and the relaxation keeps the starting symmetry unless such an order lowers it. All this is at 0 K, for perfectly ordered crystals, without zero-point energy, spin–orbit coupling, a Hubbard U or long-range dispersion forces."}, "structure": {"cell": {"a": 10.599, "b": 6.114, "c": 4.802}, "sites": [["Li", "4a", 0, 0, 0], ["Fe", "4c", 0.2159, 0.25, 0.4777], ["P", "4c", 0.4037, 0.25, 0.922], ["O", "4c", 0.0395, 0.25, 0.7057], ["O", "4c", 0.403, 0.25, 0.2435], ["O", "8d", 0.1671, 0.5464, 0.2909]], "relaxed_in": "RPBE", "starting_structure": "a measured one from the Crystallography Open Database", "before_relaxation": {"space_group": "Pnma", "cell": {"a": 10.336, "b": 6.006, "c": 4.693}, "sites": [["Li", "4a", 0, 0, 0], ["Fe", "4c", 0.2178, 0.25, 0.4749], ["P", "4c", 0.4051, 0.25, 0.9184], ["O", "4c", 0.0426, 0.25, 0.7055], ["O", "4c", 0.4029, 0.25, 0.2431], ["O", "8d", 0.1657, 0.5468, 0.285]]}}, "values": {"volume_Å3_per_atom": 11.11, "density_g_per_cm3": 3.37, "formation_energy_eV_per_atom": -1.806, "band_gap_eV": 0.62, "least_direct_gap_eV": 0.62, "magnetic_order": "antiferromagnetic", "net_spin_moment_μB_per_formula_unit": 0.0, "largest_atomic_spin_moment_μB": 3.35}, "measured": ["Measured at 293 K: a = 10.336 Å, b = 6.006 Å and c = 4.693 Å (Janssen et al., Chemistry of Materials, 2013; COD 4001845). The relaxed volume is 6.8% larger. In the measured cell, the relaxed fractional coordinates put every atom within 0.04 Å of its measured place."], "notes_on_the_results": {"notes": ["Relaxed LiFePO₄: space group Pnma, 28 atoms in the primitive cell, 11.11 Å³ per atom, 3.37 g/cm³", "Neighbours: Li has 6 O (2 at 2.12, 2 at 2.22 and 2 at 2.27 Å) [LiO₆ octahedron, angles 70 to 110°]. Fe has 6 O at 2.09 to 2.31 Å [FeO₆ octahedron, uneven bonds, angles 65 to 121°]. P has 4 O (1 at 1.54, 1 at 1.57 and 2 at 1.58 Å). O1 has 1 P at 1.57 Å, 2 Li at 2.12 Å and 1 Fe at 2.17 Å. O2 has 1 P at 1.54 Å, 2 Li at 2.22 Å and 1 Fe at 2.28 Å. O3 has 1 P at 1.58 Å, 2 Fe at 2.09 and 2.31 Å and 1 Li at 2.27 Å. The shortest Li–Li distance is 3.06 Å, Li–Fe 3.38 Å and Fe–Fe 3.95 Å.", "Formation energy: −1.806 eV per atom, from bcc Li (space group Im-3m), ferromagnetic bcc Fe (space group Im-3m), black P (space group Cmce; measured enthalpies start from red P or else from white P, which lies higher) and O₂ molecules.", "Magnetism: antiferromagnetic, with no net moment. Spins are opposed in all of the Fe–Fe pairs at 3.95 Å and in none at 4.80 Å. The spins form alternating (010) layers, 3.1 Å apart. The moments within atomic spheres, whose radii are about 0.4 of each atom's shortest bond and so grow with it, are Fe ±3.35 μB.", "This is the lowest state found from 14 collinear starts. On the structure relaxed from parallel spins, rougher runs with fewer k-points give the states these energies in meV per Fe, by the share of Fe–Fe pairs that are opposed: this order (all at 3.95 Å, all at 5.51 Å and none at 5.73 Å), −22; all at 3.95 Å, none at 5.51 Å and all at 5.73 Å, −16.6; half at 3.95 Å, half at 5.51 Å and none at 5.73 Å, −16.2; half at 3.95 Å, half at 5.51 Å and half at 5.73 Å, −15.9; parallel, 0. With the full k-points, and relaxed only where that promised a gain, this state lies 22 meV per Fe below parallel spins. This order promised next to none, so its structure is the one to which the parallel start relaxed. The list leaves out further states, from −15.6 up.", "Band gap (RPBE): 0.62 eV, direct, at the zone-boundary point k = (0, 0.5, 0.5). Here k is in the reciprocal axes of the conventional cell."]}, "run_times": {"this_calculation": ["The learned potential PET-OMat, first guess at the structure, which DFT may not use (28 atoms): 9 s on 4 vCPUs (Intel Xeon).", "RPBE single point, 9 runs (28 atoms): from 6 s (40 k-points, light settings) to 2.1 min (40 k-points, spin-polarised, light settings) on 4 vCPUs, summing to 5.3 min.", "RPBE single point, 11 runs (spin-polarised): from 8 s (56 atoms, 20 k-points, light settings) to 35 s (56 atoms, 24 k-points, light settings) on 16 vCPUs, summing to 3.4 min.", "RPBE relaxation (28 atoms, 90 k-points, spin-polarised, 9 steps): 2.5 min on 16 vCPUs (Intel Xeon).", "RPBE single point with band energies, 2 runs (28 atoms, 120 k-points, spin-polarised): 27 s (bands at 13 k-points) and 49 s (bands at 103 k-points) on 16 vCPUs (AMD EPYC).", "Together these used 2.3 vCPU-hours."]}}